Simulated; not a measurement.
{"formula": "Cs3NaNp2S6", "space_group": "C2/m", "property": "electric field gradients and quadrupole couplings", "method": {"name": "r²SCAN+rVV10", "program": "dft", "known_error": "In our tests on 74 crystals, none a known magnet or with a U, 83 quadrupole couplings lay typically 10% from the measured ones, but small ones can be far off, and in four salts with nearly degenerate d orbitals Fe's Mössbauer splittings were mostly 1.6 to 3 times too large."}, "notes": ["The gradients are for atoms at rest. Vzz is the tensor's principal value of largest size. A coupling is the size of eQVzz/h, for the isotope's tabulated quadrupole moment Q (Stone, IAEA, INDC(NDS)-0833, 2021). A site's number counts its element's sites in the structure's order.", "Spin–orbit coupling is left out, which can move the gradients at and beside Np. In our tests it moved some heavy elements' by next to nothing, and Bi's in Bi₂Se₃ by over half.", "The gradients are those of the magnetic state, whose order, uneven filling of the orbitals or slight distortion can give a site a gradient or an asymmetry that the structure's symmetry forbids. Where it makes a site's atoms differ, the largest is given. An NQR line leaves out the hyperfine field of that order, which would split it.", "The remaining notes are on the crystal's structure and ground state.", "A partly filled 5f shell has several states in r²SCAN, and a calculation can end in one that is up to 0.1 eV per atom above the lowest, with another gap and another ranking of the magnetic orders.", "The ground state's moments on neptunium are the spins alone, without the orbital moments that spin–orbit coupling brings. The real moments on neptunium, and their order, may be quite different, or they may vanish.", "r²SCAN puts the filled 5f levels of neptunium too high and the empty ones too low, so the real gap may be much wider than r²SCAN's.", "With spin–orbit coupling a gap in r²SCAN+rVV10 is usually too narrow, so it needn't be nearer the real one than the gap without.", "r²SCAN+rVV10 can choose the wrong magnetic order, or give one to a crystal that really has none."], "caution": "Some of these results are doubtful; see the notes after them.", "structure": {"cell": {"a": 7.141, "b": 12.386, "c": 8.32, "beta": 106.41}, "sites": [["Cs", "2a", 0, 0, 0], ["Cs", "4g", 0, 0.3445, 0], ["Na", "2d", 0, 0.5, 0.5], ["Np", "4h", 0, 0.1674, 0.5], ["S", "4i", 0.2015, 0, 0.6792], ["S", "8j", 0.2426, 0.3191, 0.6863]], "relaxed_in": "r²SCAN+rVV10", "starting_structure": "a calculated one from the Alexandria database"}, "values": {"sites": {"Cs1": {"Vzz_1e21_V_per_m2": -18.1, "asymmetry": 0.13, "isotope": "133Cs", "quadrupole_coupling_size_MHz": 1.5, "highest_NQR_line_MHz": 0.32}, "Cs2": {"Vzz_1e21_V_per_m2": -17.0, "asymmetry": 0.01, "isotope": "133Cs", "quadrupole_coupling_size_MHz": 1.41, "highest_NQR_line_MHz": 0.302}, "Na": {"Vzz_1e21_V_per_m2": 0.44, "asymmetry": 0.46, "Vzz_axis": "at 69° to its shortest bond (to S)", "isotope": "23Na", "quadrupole_coupling_size_MHz": 1.09, "highest_NQR_line_MHz": 0.567}, "Np": {"Vzz_1e21_V_per_m2": null}, "S1": {"Vzz_1e21_V_per_m2": 0.9, "asymmetry": 0.63, "isotope": "33S", "quadrupole_coupling_size_MHz": 1.5, "highest_NQR_line_MHz": 0.799}, "S2": {"Vzz_1e21_V_per_m2": -0.67, "asymmetry": 0.94, "isotope": "33S", "quadrupole_coupling_size_MHz": 1.12, "highest_NQR_line_MHz": 0.636}}}, "ground_state": {"method": "r²SCAN+rVV10", "program": "dft", "energy_above_hull_meV_per_atom": 0, "magnetic_order": "antiferromagnetic"}, "notes_on_the_results": {"notes": ["In 10²¹ V/m², Vzz comes out as +10.1 (asymmetry 0.11) at Np. That isn't given as a value, since the f shell may be partly filled, and this calculation can't be relied on for which of its orbitals are filled.", "Where the asymmetry is near 1, Vzz's sign and axis say little."]}, "run_times": {"this_property": ["r²SCAN+rVV10 single point with electric field gradients (24 atoms, 60 k-points, spin-polarised): 2.7 min on 16 vCPUs (Intel Xeon)."]}}